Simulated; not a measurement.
{"formula": "Cs3GaO3", "space_group": "C2/m", "property": "refractive index and optical absorption", "method": {"name": "r²SCAN by independent particles, moved to HSE06's gap, without excitons, local fields, phonons or spin–orbit coupling", "program": "dft", "known_error": "In our tests on 54 crystals with direct gaps over 1.2 eV, it missed the refractive index measured below the gap by 3% on average, while Abbe numbers were about a quarter too high, and absorption near the edge was often only half the measured."}, "notes": ["The remaining notes are on the crystal's structure and ground state.", "The gap in r²SCAN is typically 20 to 30% too narrow, by our tests."], "values": {"refractive_index_at_long_wavelengths": 1.8, "electronic_permittivity": 3.25, "refractive_index_at_589_nm": 1.84, "refractive_index_at_589_nm_by_polarisation": {"at 36° from c": 1.82, "along b": 1.84, "at 51° from a": 1.86}, "birefringence_at_long_wavelengths": 0.043, "birefringence_at_589_nm": 0.048, "abbe_number": 31, "onset_of_direct_absorption_at_1_per_μm_eV": 4.57, "onset_above_band_gap_eV": 0.31, "onset_of_direct_absorption_at_10_per_μm_eV": 4.88, "direct_absorption_at_589_nm_per_μm": 0, "efficiency_of_an_ideal_solar_cell_0.5_μm_thick_by_direct_absorption_percent": 0.0}, "structure": {"cell": {"a": 7.685, "b": 12.134, "c": 7.286, "beta": 105.73}, "sites": [["Cs", "4g", 0, 0.2035, 0], ["Cs", "4h", 0, 0.2591, 0.5], ["Cs", "4i", 0.3722, 0, 0.1629], ["Ga", "4i", 0.1553, 0, 0.6519], ["O", "4i", 0.1017, 0, 0.3767], ["O", "8j", 0.2294, 0.3748, 0.2315]], "relaxed_in": "r²SCAN", "starting_structure": "a calculated one from the Materials Project"}, "ground_state": {"method": "r²SCAN", "program": "dft", "energy_above_hull_meV_per_atom": 0, "magnetic_order": "none"}, "notes_on_the_results": {"notes": ["Every transition is moved up by 0.82 eV, which makes the least direct gap 4.26 eV, as in HSE06. That is also its band gap.", "The transition across r²SCAN's least direct gap, at Γ, is forbidden or nearly so: its Kane energy 2|p|²/m is under 0.01 eV. The first transition at that point whose mean Kane energy is 1 eV or more lies 0.26 eV higher.", "Direct absorption that is under 1 per μm, but can still matter in a thick piece, begins at the least direct gap of 4.26 eV.", "Some polarisation reaches 1 per μm at 4.53 eV, and at 4.65 eV all of them do, a spread of 0.12 eV. The first polarisation lies at 3° from a and the last along c, 77° apart.", "Up to 11 eV, the mean ε₂, smoothed by 0.1 eV, has a peak of 3.1 at 6.3 eV.", "The onsets share the error of HSE06's gap. In our tests on crystals other than halides to which it gave 4 to 6 eV, HSE06 missed 14 measured band gaps by 0.4 eV on average, nearly always too narrow, and 28 edges of absorption by as much, either way."]}, "run_times": {"this_property": ["HSE06 single point with band energies (14 atoms, 18 k-points, bands at 4 k-points): 21 s on 16 vCPUs (Intel Xeon).", "r²SCAN single point with independent-particle optics (14 atoms, 60 k-points, 30-point k-mesh for the optics, 119 bands, k·p interpolation between the k-points): 1.8 min on 4 vCPUs (Intel Xeon).", "r²SCAN single point with independent-particle optics (14 atoms, 60 k-points, 1 k-point for the optics, 28 empty bands): 30 s on 4 vCPUs (Intel Xeon).", "Together these used 15 vCPU-minutes."]}}